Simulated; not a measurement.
{"material": "amorphous Ta₁O₂.₁₄N₀.₂₄ on monolayer WSe₂", "family": "amorphous insulators on monolayer channels", "design": {"channel": "WSe2", "host": "Ta", "guest": null, "share": 0.4, "nitrogen": 0.1}, "what": "one periodic stack of amorphous Ta₁O₂.₁₄N₀.₂₄ and monolayer WSe₂, with two interfaces", "formula": "Ta35W12H8N9O78Se24", "method": "A stack is periodic, with one perfect trigonal prismatic sheet of 12 formula units between the two faces of a film of the insulator. The film was melted and quenched alone by the learned potential PET-MAD, with every mass set to 25 u, and four hydrogens on each face, which extra anions balance (two H₂O in an oxide). Restraints kept it within 21 Å, the anions apart, and each hydrogen on an anion near its face. That potential, with D3's dispersion, laid the sheet on the film and set the stack's height. Then r²SCAN+rVV10 relaxed its atoms for up to about eight steps at Γ, and r²SCAN at one other k-point lined up the sheet and the film's middle by the potentials at their atoms. The insulator's edges are medians over 6 cells of the glass alone, which PET-MAD quenched and r²SCAN relaxed. They are from PBE0 with 1/ε∞ of exact exchange, in one snapshot of PET-MAD's zero-point and 300 K vibrations. The sheet is cut from the 2H crystal, as r²SCAN+rVV10 relaxes that. Its edges are the free sheet's in HSE06, each moved as spin–orbit coupling moves r²SCAN's. The code is our DFT code, but for the crystal, the spin–orbit shifts and the glass's ε∞, which are VASP's.", "check_against_measurements": {"summary": "This method failed its check, against 20 barriers for holes by photoemission on MoS₂ and WS₂ of one or more layers. A change of insulator was 1.31 eV off (root mean square), where 0.5 was allowed and predicting no change gives 1.28. The values were 1.0 eV off, and the worst, one each of TiO₂ and ZnO, 2.5 eV. Three changes of channel on silica were 0.95 eV off, against 0.57. Six conduction edges by internal photoemission were from 0.4 eV too low to 1.4 eV too high. These figures are from before hydrogen was tethered to the anions in the melt. The channel's gap, which the barrier for electrons subtracts, is unchecked, as are the density, the permittivity and the bonds.", "properties": {}}, "caveats": ["The barriers rest on the dipoles of the film's faces, which the potential and the assumed amount of hydrogen set, and the standard errors leave that out. The potential feels no long-range field, and nothing keeps a film unpolarised. So a stack's barriers are for the film's middle, between faces whose own can differ by 2 eV. An insulator that is grown on a sheet may meet it quite differently, and its screening of the sheet's gap isn't included.", "A stack has a gap if r²SCAN gives it over 0.3 eV at its one k-point. The others are averaged in, and the mean is unsound if they are the majority.", "By our own rule, a cell is partly crystallised if its cations' strongest Bragg peak is over half a perfect crystal's. Glassy ones have 0.15 to 0.4 of it, and some lie between.", "The hybrid's gaps of these glasses can miss those of real films by about 2 eV either way. Silica's is 9.9 eV against a measured 8.9 (Afanas'ev and Stesmans, 2000).", "The quick quench leaves defects in some films, such as molecules of water, or silicon with under four anions."], "this_stack": {"electron_barrier_ev": 0.502, "hole_barrier_ev": 2.516, "r2scan_gap_at_one_k_point_ev": 2.0}, "mean_of_all_stacks": {"electron_barrier_ev": 0.1, "hole_barrier_ev": 2.92, "percent_with_a_gap": 93.75}, "partly_crystallised": false, "strongest_bragg_peak_of_the_cations": 0.341, "closest_pair_across_without_hydrogen": {"atoms": "Se–O", "angstrom": 3.0}, "hydrogens_on_no_anion": 0, "oxygens_with_two_or_more_hydrogens": 1, "quench_ps": 13.8, "structure_from_learned_potential": {"lattice_angstrom": [[11.424, 0.0, 0.0], [-5.712, 9.894, 0.0], [0.0, 0.0, 26.855]], "sites_fractional": [["W", 0.1565, 0.6847, 0.0578], ["Se", 0.8238, 0.352, 0.9963], ["Se", 0.8246, 0.3529, 0.1204], ["W", 0.3247, 0.0211, 0.0579], ["Se", 0.99, 0.685, 0.9962], ["Se", 0.9907, 0.6858, 0.12], ["W", 0.1574, 0.1865, 0.0577], ["Se", 0.8246, 0.8533, 0.9956], ["Se", 0.8221, 0.851, 0.1193], ["W", 0.3222, 0.5174, 0.0561], ["Se", 0.9901, 0.1857, 0.9959], ["Se", 0.9907, 0.1855, 0.1199], ["W", 0.4911, 0.8535, 0.057], ["Se", 0.1556, 0.5186, 0.995], ["Se", 0.1587, 0.5193, 0.1195], ["W", 0.4907, 0.3525, 0.0574], ["Se", 0.157, 0.0194, 0.9961], ["Se", 0.1571, 0.0196, 0.1197], ["W", 0.657, 0.6848, 0.0567], ["Se", 0.3237, 0.3508, 0.9947], ["Se", 0.3243, 0.3535, 0.1192], ["W", 0.8239, 0.0194, 0.0579], ["Se", 0.4908, 0.6865, 0.9944], ["Se", 0.488, 0.6838, 0.1166], ["W", 0.6573, 0.1864, 0.0585], ["Se", 0.3237, 0.8536, 0.9967], ["Se", 0.3244, 0.8534, 0.1188], ["W", 0.8235, 0.5188, 0.0582], ["Se", 0.4918, 0.186, 0.9958], ["Se", 0.4904, 0.1871, 0.1199], ["W", 0.9902, 0.852, 0.0579], ["Se", 0.658, 0.5182, 0.9952], ["Se", 0.6562, 0.5193, 0.1195], ["W", 0.991, 0.3525, 0.0581], ["Se", 0.6584, 0.0217, 0.9964], ["Se", 0.6565, 0.0181, 0.1198], ["O", 0.8218, 0.8888, 0.4909], ["O", 0.9265, 0.7383, 0.7695], ["O", 0.0219, 0.3864, 0.346], ["Ta", 0.923, 0.0218, 0.3303], ["O", 0.8161, 0.2307, 0.7097], ["Ta", 0.1955, 0.4906, 0.7706], ["O", 0.5149, 0.0705, 0.8807], ["Ta", 0.5847, 0.1295, 0.4391], ["O", 0.808, 0.0039, 0.639], ["O", 0.2839, 0.5727, 0.5791], ["O", 0.3307, 0.5388, 0.3746], ["Ta", 0.1218, 0.9946, 0.5279], ["O", 0.5463, 0.7096, 0.2202], ["O", 0.0632, 0.4657, 0.7256], ["O", 0.8091, 0.1146, 0.3233], ["Ta", 0.2299, 0.9265, 0.4041], ["Ta", 0.8419, 0.5645, 0.7977], ["Ta", 0.104, 0.5416, 0.5541], ["Ta", 0.1982, 0.3957, 0.331], ["Ta", 0.5054, 0.7672, 0.7282], ["N", 0.0701, 0.1159, 0.5074], ["O", 0.1092, 0.306, 0.7925], ["Ta", 0.9904, 0.553, 0.6808], ["Ta", 0.5247, 0.6088, 0.3774], ["O", 0.3219, 0.3442, 0.53], ["Ta", 0.386, 0.6649, 0.2576], ["Ta", 0.3794, 0.2664, 0.3833], ["N", 0.239, 0.4885, 0.2695], ["O", 0.8971, 0.5953, 0.3086], ["N", 0.4935, 0.2414, 0.4319], ["O", 0.7365, 0.7112, 0.6437], ["Ta", 0.7524, 0.2611, 0.5377], ["O", 0.9895, 0.92, 0.6878], ["O", 0.323, 0.3305, 0.3239], ["O", 0.2832, 0.0063, 0.71], ["O", 0.4556, 0.828, 0.3004], ["N", 0.6058, 0.3502, 0.5718], ["O", 0.3195, 0.6596, 0.735], ["O", 0.2801, 0.7449, 0.2322], ["O", 0.4858, 0.3599, 0.2426], ["O", 0.14, 0.7019, 0.5351], ["O", 0.352, 0.4561, 0.7669], ["O", 0.0106, 0.2325, 0.4382], ["O", 0.9909, 0.9031, 0.5811], ["O", 0.0724, 0.5271, 0.6262], ["Ta", 0.0964, 0.8967, 0.7421], ["O", 0.6005, 0.5136, 0.4857], ["Ta", 0.1713, 0.7409, 0.8458], ["N", 0.3664, 0.7901, 0.8764], ["O", 0.805, 0.586, 0.411], ["O", 0.9089, 0.4301, 0.5463], ["O", 0.8485, 0.4771, 0.7389], ["Ta", 0.6909, 0.5236, 0.6092], ["N", 0.5413, 0.4578, 0.3841], ["O", 0.7192, 0.7046, 0.3401], ["O", 0.4848, 0.7376, 0.6539], ["O", 0.6138, 0.9508, 0.7084], ["O", 0.0796, 0.7298, 0.694], ["O", 0.5445, 0.1097, 0.6642], ["O", 0.2952, 0.1047, 0.5534], ["O", 0.7418, 0.1935, 0.6037], ["Ta", 0.676, 0.7124, 0.5027], ["O", 0.5778, 0.2235, 0.7518], ["O", 0.9755, 0.886, 0.3267], ["Ta", 0.8351, 0.2839, 0.3282], ["O", 0.9489, 0.3423, 0.2519], ["O", 0.1866, 0.8684, 0.8956], ["O", 0.5052, 0.6377, 0.3051], ["O", 0.8374, 0.1662, 0.5164], ["O", 0.2241, 0.0785, 0.3872], ["Ta", 0.5325, 0.2347, 0.2698], ["N", 0.1178, 0.0401, 0.7798], ["Ta", 0.3516, 0.8995, 0.2752], ["Ta", 0.569, 0.9539, 0.8495], ["O", 0.5287, 0.826, 0.7954], ["Ta", 0.5281, 0.4731, 0.7448], ["O", 0.6539, 0.5128, 0.7971], ["Ta", 0.6851, 0.7337, 0.2697], ["Ta", 0.457, 0.6368, 0.597], ["O", 0.0714, 0.1895, 0.3222], ["O", 0.3703, 0.225, 0.6417], ["Ta", 0.7107, 0.098, 0.6638], ["O", 0.8386, 0.5263, 0.6396], ["O", 0.1768, 0.5757, 0.8265], ["Ta", 0.1717, 0.3026, 0.4822], ["O", 0.6647, 0.9248, 0.8927], ["Ta", 0.6522, 0.4312, 0.4399], ["O", 0.8832, 0.9896, 0.3968], ["O", 0.7547, 0.6442, 0.5546], ["O", 0.4129, 0.9731, 0.4192], ["O", 0.7964, 0.917, 0.2726], ["O", 0.7185, 0.3008, 0.2774], ["O", 0.1411, 0.4412, 0.5027], ["Ta", 0.4343, 0.166, 0.6961], ["Ta", 0.8663, 0.0679, 0.4617], ["O", 0.2613, 0.9065, 0.3301], ["O", 0.5915, 0.4406, 0.6866], ["Ta", 0.9048, 0.7051, 0.3568], ["O", 0.0712, 0.7596, 0.3914], ["Ta", 0.417, 0.2917, 0.5751], ["O", 0.5844, 0.6573, 0.7322], ["O", 0.7055, 0.1045, 0.8067], ["N", 0.5668, 0.7439, 0.5444], ["O", 0.5768, 0.1123, 0.5077], ["O", 0.1966, 0.8307, 0.7884], ["O", 0.9788, 0.6366, 0.85], ["O", 0.1584, 0.9236, 0.4707], ["N", 0.4488, 0.0622, 0.2402], ["O", 0.7193, 0.2557, 0.3809], ["Ta", 0.7433, 0.2585, 0.7727], ["O", 0.3871, 0.2702, 0.7466], ["Ta", 0.2298, 0.231, 0.7926], ["O", 0.2774, 0.3201, 0.4262], ["O", 0.7995, 0.3839, 0.825], ["O", 0.7731, 0.6523, 0.2405], ["O", 0.4612, 0.1981, 0.3316], ["O", 0.5941, 0.7081, 0.4357], ["O", 0.4903, 0.4869, 0.6053], ["O", 0.7058, 0.0521, 0.4353], ["O", 0.2931, 0.2434, 0.8526], ["Ta", 0.8756, 0.8835, 0.6351], ["O", 0.7349, 0.337, 0.4711], ["H", 0.0464, 0.4049, 0.2502], ["H", 0.4169, 0.3667, 0.2621], ["H", 0.9054, 0.3553, 0.2234], ["H", 0.8265, 0.6207, 0.2609], ["H", 0.3755, 0.7058, 0.8771], ["H", 0.1313, 0.9099, 0.8975], ["H", 0.3704, 0.8193, 0.9128], ["H", 0.4479, 0.0963, 0.8748]]}, "structure_after_r2scan": {"lattice_angstrom": [[11.424, 0.0, 0.0], [-5.712, 9.894, 0.0], [0.0, 0.0, 26.855]], "sites_fractional": [["W", 0.0777, 0.6703, 0.0606], ["Se", 0.7437, 0.3366, 0.9986], ["Se", 0.7442, 0.3374, 0.1231], ["W", 0.2447, 0.0051, 0.0601], ["Se", 0.9111, 0.67, 0.9981], ["Se", 0.9116, 0.6712, 0.1226], ["W", 0.0778, 0.1708, 0.0602], ["Se", 0.7439, 0.8367, 0.9982], ["Se", 0.7474, 0.8387, 0.1223], ["W", 0.2426, 0.5023, 0.0608], ["Se", 0.9106, 0.1705, 0.998], ["Se", 0.9113, 0.1703, 0.1227], ["W", 0.411, 0.8378, 0.0615], ["Se", 0.0773, 0.5034, 0.9982], ["Se", 0.0768, 0.5036, 0.123], ["W", 0.4115, 0.3379, 0.0605], ["Se", 0.0782, 0.0046, 0.9976], ["Se", 0.078, 0.0043, 0.1224], ["W", 0.5785, 0.6706, 0.0613], ["Se", 0.2447, 0.3376, 0.9981], ["Se", 0.2442, 0.3362, 0.1229], ["W", 0.7445, 0.0039, 0.0604], ["Se", 0.4109, 0.6706, 0.9995], ["Se", 0.4082, 0.6681, 0.123], ["W", 0.5773, 0.1699, 0.061], ["Se", 0.245, 0.8372, 0.9989], ["Se", 0.2433, 0.839, 0.1226], ["W", 0.7444, 0.5041, 0.0607], ["Se", 0.4124, 0.1715, 0.9981], ["Se", 0.4104, 0.1709, 0.1227], ["W", 0.9122, 0.8377, 0.06], ["Se", 0.5783, 0.5049, 0.9985], ["Se", 0.5781, 0.5037, 0.1231], ["W", 0.9108, 0.3369, 0.0606], ["Se", 0.5771, 0.0036, 0.9987], ["Se", 0.5789, 0.0039, 0.1234], ["O", 0.8431, 0.8952, 0.484], ["O", 0.9532, 0.7436, 0.7682], ["O", 0.0487, 0.3915, 0.3434], ["Ta", 0.9414, 0.0267, 0.3242], ["O", 0.8342, 0.2345, 0.7053], ["Ta", 0.2079, 0.495, 0.7778], ["O", 0.5336, 0.0894, 0.8729], ["Ta", 0.6094, 0.1355, 0.4331], ["O", 0.8243, 0.0042, 0.6407], ["O", 0.3186, 0.5688, 0.5847], ["O", 0.3503, 0.5373, 0.3691], ["Ta", 0.1525, 0.9912, 0.5272], ["O", 0.5754, 0.7045, 0.2138], ["O", 0.0725, 0.4782, 0.735], ["O", 0.8375, 0.1336, 0.3186], ["Ta", 0.2542, 0.9263, 0.4015], ["Ta", 0.8683, 0.5747, 0.7997], ["Ta", 0.1315, 0.5325, 0.5621], ["Ta", 0.2182, 0.3969, 0.3259], ["Ta", 0.5205, 0.7624, 0.7285], ["N", 0.1051, 0.114, 0.5049], ["O", 0.116, 0.3078, 0.7964], ["Ta", 0.0043, 0.5554, 0.6828], ["Ta", 0.5456, 0.6081, 0.3717], ["O", 0.3485, 0.3414, 0.5345], ["Ta", 0.4085, 0.6631, 0.2469], ["Ta", 0.4027, 0.2683, 0.3815], ["N", 0.2625, 0.49, 0.2645], ["O", 0.9003, 0.5762, 0.3197], ["N", 0.5218, 0.2498, 0.4308], ["O", 0.7607, 0.7104, 0.6299], ["Ta", 0.7723, 0.2625, 0.5357], ["O", 0.0041, 0.9144, 0.6859], ["O", 0.342, 0.3263, 0.3234], ["O", 0.3058, 0.0289, 0.7118], ["O", 0.4789, 0.824, 0.2919], ["N", 0.6394, 0.3475, 0.5661], ["O", 0.3375, 0.6431, 0.7333], ["O", 0.2977, 0.742, 0.2266], ["O", 0.4929, 0.3493, 0.2403], ["O", 0.164, 0.6925, 0.5446], ["O", 0.3641, 0.4541, 0.7833], ["O", 0.0462, 0.2406, 0.4384], ["O", 0.0157, 0.9137, 0.5796], ["O", 0.0895, 0.5096, 0.6333], ["Ta", 0.1205, 0.9055, 0.7393], ["O", 0.6062, 0.5058, 0.485], ["Ta", 0.1962, 0.7686, 0.8463], ["N", 0.3872, 0.8117, 0.8783], ["O", 0.8191, 0.6221, 0.419], ["O", 0.9346, 0.4216, 0.5509], ["O", 0.8563, 0.4869, 0.7364], ["Ta", 0.7369, 0.537, 0.5922], ["N", 0.568, 0.4597, 0.3802], ["O", 0.7351, 0.7079, 0.3378], ["O", 0.525, 0.7269, 0.6549], ["O", 0.6093, 0.9459, 0.7028], ["O", 0.1023, 0.7335, 0.6907], ["O", 0.5703, 0.1378, 0.6687], ["O", 0.3253, 0.1002, 0.5534], ["O", 0.7357, 0.1668, 0.5978], ["Ta", 0.703, 0.7136, 0.4936], ["O", 0.6075, 0.2357, 0.7578], ["O", 0.9898, 0.8844, 0.3241], ["Ta", 0.8611, 0.3022, 0.3241], ["O", 0.9764, 0.387, 0.252], ["O", 0.2239, 0.922, 0.8825], ["O", 0.5247, 0.6342, 0.2984], ["O", 0.8599, 0.1661, 0.5131], ["O", 0.2474, 0.0787, 0.3866], ["Ta", 0.5473, 0.2308, 0.2677], ["N", 0.1246, 0.0402, 0.778], ["Ta", 0.3673, 0.8917, 0.2717], ["Ta", 0.5908, 0.9703, 0.8465], ["O", 0.5427, 0.8352, 0.7935], ["Ta", 0.5361, 0.4682, 0.7612], ["O", 0.6809, 0.5203, 0.8075], ["Ta", 0.7057, 0.7321, 0.2655], ["Ta", 0.4959, 0.6313, 0.5969], ["O", 0.0927, 0.1911, 0.3132], ["O", 0.3953, 0.2347, 0.6419], ["Ta", 0.7187, 0.0965, 0.6622], ["O", 0.8611, 0.5338, 0.636], ["O", 0.2037, 0.5961, 0.8298], ["Ta", 0.2022, 0.3028, 0.4835], ["O", 0.6827, 0.9446, 0.892], ["Ta", 0.6762, 0.4396, 0.4396], ["O", 0.9081, 0.0031, 0.3911], ["O", 0.8096, 0.65, 0.5374], ["O", 0.4413, 0.978, 0.4144], ["O", 0.8123, 0.9182, 0.2693], ["O", 0.7336, 0.2993, 0.2732], ["O", 0.1671, 0.4346, 0.5093], ["Ta", 0.4639, 0.1954, 0.702], ["Ta", 0.892, 0.0763, 0.4578], ["O", 0.2812, 0.8956, 0.3295], ["O", 0.5727, 0.411, 0.7027], ["Ta", 0.9193, 0.7105, 0.359], ["O", 0.0867, 0.7641, 0.3917], ["Ta", 0.4472, 0.2856, 0.5752], ["O", 0.595, 0.6499, 0.7408], ["O", 0.736, 0.114, 0.8044], ["N", 0.6007, 0.735, 0.5419], ["O", 0.6039, 0.1163, 0.5012], ["O", 0.2198, 0.8351, 0.7843], ["O", 0.0054, 0.657, 0.8518], ["O", 0.1924, 0.9213, 0.4703], ["N", 0.4637, 0.0571, 0.2385], ["O", 0.7469, 0.273, 0.3781], ["Ta", 0.7778, 0.2705, 0.7708], ["O", 0.3975, 0.2635, 0.7637], ["Ta", 0.2295, 0.2234, 0.8016], ["O", 0.3138, 0.327, 0.4287], ["O", 0.852, 0.4011, 0.8217], ["O", 0.7954, 0.6448, 0.242], ["O", 0.4823, 0.1954, 0.3308], ["O", 0.6069, 0.7064, 0.4314], ["O", 0.5405, 0.4876, 0.6033], ["O", 0.7375, 0.0665, 0.429], ["O", 0.2612, 0.2042, 0.8639], ["Ta", 0.8963, 0.8887, 0.6322], ["O", 0.7659, 0.3526, 0.4707], ["H", 0.0755, 0.4389, 0.2487], ["H", 0.4258, 0.3561, 0.2612], ["H", 0.933, 0.3952, 0.2225], ["H", 0.8383, 0.6058, 0.2633], ["H", 0.3941, 0.7265, 0.8801], ["H", 0.2095, 0.999, 0.8803], ["H", 0.3963, 0.8459, 0.914], ["H", 0.4474, 0.0846, 0.8754]]}, "definitions": "The barrier for holes is the channel's valence edge less the insulator's, and that for electrons is the insulator's conduction edge less the channel's. By our own rule, the glass's valence edge passes over one filled level for every 20 anions, which in oxides usually puts it 0.2 to 0.7 eV under the highest, and with nitrogen can put it further. Its conduction edge passes over up to as many empty levels that are spread over fewer than ten atoms.", "run_times": ["r²SCAN and HSE06 on the channel in our DFT code, 2 runs (3 to 12 atoms): 24 to 45 s each on 16 vCPUs (AMD EPYC, Intel Xeon).", "melt, quench and vibrations of the glass with PET-MAD, 6 runs (98 atoms): 808 to 2,066 s each on 4 vCPUs (AMD EPYC, Intel Xeon).", "r²SCAN relaxation of the glass in our DFT code, 6 runs (98 atoms): 106 to 384 s each on 16 vCPUs (AMD EPYC).", "levels of the glass in our DFT code, once with HSE06 and twice with dielectric-dependent PBE0, 6 runs (98 atoms): 179 to 394 s each on 16 vCPUs (AMD EPYC).", "melt and quench of the film with PET-MAD, 16 runs (130 atoms): 721 to 2,483 s each on 4 vCPUs (AMD EPYC, Intel Xeon).", "relaxation of the sheet on the film with PET-MAD and D3, 16 runs (166 atoms): 182 to 641 s each on 4 vCPUs (AMD EPYC, Intel Xeon).", "r²SCAN+rVV10 relaxation of the stack in our DFT code, 16 runs (166 atoms): 84 to 147 s each on 16 vCPUs (AMD EPYC, Intel Xeon)."]}